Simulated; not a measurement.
{"formula": "ScFe8Al3", "space_group": "P3m1", "property": "altermagnetism and spin splitting", "method": {"name": "r²SCAN", "program": "dft", "known_error": "Its classing of a given order agreed with a second analysis for all 137 antiferromagnets in our tests, so it is as sure as the calculated order and structure."}, "notes": ["In the calculated order, spins are parallel out to 2.36 Å, and opposed in all of the Fe2–Fe4 pairs at 2.40 Å and in none of the Fe1–Fe4 pairs at 2.44 Å. An element's sites are numbered as they come in the structure. The real crystal's pattern can be another.", "The remaining notes are on the crystal's structure and ground state.", "r²SCAN puts the magnetic metals Cr, Fe and Co too low in energy beside many of their compounds, so one that has been made can seem unstable, most of all where that element is among its competing phases.", "r²SCAN can give a metal moments that are too large, or that the real one lacks, and can choose the wrong order."], "caution": "The crystal's structure or ground state is in some doubt; see the notes after the results.", "values": {"is_altermagnet": false, "largest_spin_moment_within_a_sphere_μB": 2.55}, "structure": {"cell": {"a": 4.862, "c": 7.76}, "sites": [["Sc", "1a", 0, 0, 0], ["Fe", "1b", "1/3", "2/3", 0.0637], ["Fe", "1b", "1/3", "2/3", 0.5624], ["Fe", "3d", 0.1642, 0.8358, 0.3213], ["Fe", "3d", 0.5049, 0.4951, 0.8096], ["Al", "1a", 0, 0, 0.6226], ["Al", "1c", "2/3", "1/3", 0.1353], ["Al", "1c", "2/3", "1/3", 0.4999]], "relaxed_in": "r²SCAN", "starting_structure": "a calculated one from the Alexandria database"}, "ground_state": {"method": "r²SCAN", "program": "dft", "energy_above_hull_meV_per_atom": 134, "magnetic_order": "antiferromagnetic", "kind_of_order_is_decided_in_this_method": false}, "notes_on_the_results": {"notes": ["It isn't an altermagnet, since a translation takes one spin's atoms to the other's, which makes the two spins' bands the same at every k-point. None of the orders that were searched is one.", "The remaining notes are on the crystal's structure and ground state.", "The magnetic order is undecided, since the lowest states are too close to rank with confidence."]}}